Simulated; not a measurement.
{"formula": "Ti2Cr4Ga3C3", "space_group": "C2/c", "property": "plasma frequency and Fermi velocity", "method": {"name": "r²SCAN", "program": "The DFT code and BoltzTraP2 26.3.1", "known_error": "In our tests on 28 metals, its plasma frequencies missed the measured ones by 13% in the median and were mostly too high, most of all in the magnets Fe and FeSn, at 1.7 and 2.6 times the measured."}, "notes": ["BoltzTraP2 interpolated the bands from 523 irreducible k-points. The sums over the Fermi surface are at 300 K, without spin–orbit coupling. The plasma frequency is Drude's, unscreened. All electrons are taken to have one mean free path λ, which isn't calculated. Correlations that make electrons heavier are left out.", "These are the figures of the magnetic order that is given, and can change much with that order.", "The remaining notes are on the crystal's structure and ground state.", "r²SCAN puts the magnetic metals Cr, Fe and Co too low in energy beside many of their compounds, so one that has been made can seem unstable, most of all where that element is among its competing phases.", "r²SCAN can give a metal moments that are too large, or that the real one lacks, and can choose the wrong order."], "values": {"plasma_frequency_eV": 1.64, "rms_fermi_velocity_1e5_m_per_s": 1.76, "resistivity_times_mean_free_path_1e-16_ohm_m2": 34.7, "lowest_plasma_frequency_eV": 0.99, "highest_plasma_frequency_eV": 1.95, "resistivity_times_mean_free_path_along_best_axis_1e-16_ohm_m2": 24.7, "resistivity_times_mean_free_path_along_worst_axis_1e-16_ohm_m2": 83.1}, "structure": {"cell": {"a": 8.88, "b": 5.127, "c": 13.006, "beta": 103.25}, "sites": [["Ti", "8f", 0.0493, 0.0821, 0.903], ["Cr", "8f", 0.1103, 0.4144, 0.0806], ["Cr", "8f", 0.2241, 0.4175, 0.4194], ["Ga", "4e", 0, 0.5297, 0.25], ["Ga", "8f", 0.1935, 0.1091, 0.2502], ["C", "4c", 0.25, 0.25, 0], ["C", "8f", 0.0837, 0.2513, 0.4999]], "relaxed_in": "r²SCAN", "starting_structure": "a calculated one from the Open Quantum Materials Database"}, "ground_state": {"method": "r²SCAN", "program": "dft", "energy_above_hull_meV_per_atom": 6, "magnetic_order": "antiferromagnetic"}, "notes_on_the_results": {"notes": ["The plasma frequency is 1.95 eV at 2° from a, 1.81 along b and 0.99 at 2° from the normal to the ab plane, with a root mean square of 1.64. On their own k-mesh, these sums have 0.40 states per eV and atom at the Fermi level.", "The resistivity times λ is 24.7 × 10⁻¹⁶ Ω m² at 2° from a, 29.4 along b and 83.1 at 2° from the normal to the ab plane, with a harmonic mean of 34.7."]}, "run_times": {"this_property": ["r²SCAN single point with band energies, 6 runs (24 atoms, 300 k-points, spin-polarised): from 1.7 min (bands at 86 k-points) to 3.5 min (bands at 320 k-points) on 16 vCPUs (AMD EPYC), summing to 16 min.", "BoltzTraP2, band interpolation and Boltzmann transport, 3 runs (24 atoms, 20 bands): from 4 s (86 irreducible k-points) to 5 s (523 irreducible k-points) on 4 vCPUs (AMD EPYC), summing to 13 s.", "Together these used 4.2 vCPU-hours."]}}